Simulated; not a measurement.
{"material": "amorphous SiO₂/largely crystalline HfO₂ with an oxide layer of 75% Al and 25% Ho", "family": "dipole layers between amorphous silica and largely crystalline hafnia", "design": {"dopant": "Al", "codopant": "Ho", "share": 25}, "added_cations_1e14_per_cm2": {"Al": 5.44, "Ho": 1.81}, "method": "Learned potentials made this structure. NEP89 quenched the two films, and PET-MAD relaxed them, and then, with every mass set to 25 u, melted the middle of the stack at 5000 K, held it at 3200 K for 4.5 ps, cooled it to 1400 K in 9 ps and then to 100 K, and relaxed it. r²SCAN in our DFT code at 500 eV (PAW, Γ point, dipole correction) then relaxed it for up to 12 steps, towards 0.12 eV/Å. Atoms tagged 0 stayed where the potentials put them, and those tagged 2 moved as one body. The undoped stacks' and crystalline oxides' values were calculated beforehand in our DFT code, with the same PAW files. A threshold shift is the vacuum step of a blank, which is the same stack with a layer of HfO₂, less this stack's. The learned potential is poor for open 4f shells, so it melted Y in place of Ho, and only the DFT relaxation tells the two apart. There Ho is trivalent, with its 4f electrons held in the core, so their levels are left out of the gap.", "check_against_measurements": "This method missed its check: for six elements, differences between mean shifts were 0.32 V off, where 0.25 was allowed and predicting no change gives 0.44. That supports a large change's direction, and not its size. The other quantities are unchecked. Measured with Al alone, in other stacks: +40 mV for each 10¹⁴/cm² (Suarez-Segovia et al., IEEE Electron Device Letters), and +0.12 V for 0.56 nm of its oxide (Zheng et al., IEEE Transactions on Electron Devices, 2022). No measured shift was compared for Ho.", "limits": "There is no silicon channel, gate metal or fixed charge, and the layer was put at the interface by hand. The potentials have no explicit long-range electrostatics. PET-MAD's energies favour large dipoles more than r²SCAN's do, so it probably exaggerates differences between layers. The slab's free faces can set its gap. The melt's height is fixed by an assumed volume for each oxide, which the added thickness mostly repeats.", "note": "This is one small glass. Its step scatters from glass to glass by 0.6 to 1.2 V, depending on the layer, so only the mean of many is a prediction. A state's shares are as our DFT code divides it among the atoms, and another division would give other shares.", "caution": "Some of these results are doubtful; see the notes after them.", "zero_of_the_shifts": "The blank only adds HfO₂ to HfO₂, which should shift nothing, yet its vacuum step lies 0.26 ± 0.05 V from that of the stack with no layer, for an unknown cause. So the zero of these shifts is unsure by about that much, and those from the blank were mostly more negative than the measured ones.", "threshold_shift_of_all_cells_V": {"mean": 0.084, "standard_error": 0.072, "cells": 127, "mean_from_the_stack_with_no_layer": 0.348}, "r2SCAN": {"vacuum_step_hafnia_less_silica_eV": -1.965, "slab_gap_eV": 3.83, "highest_filled_state_shares": {"O": 0.94, "Si": 0.0, "Hf": 0.01, "Al": 0.05, "Ho": 0.0}, "lowest_empty_state_shares": {"O": 0.41, "Si": 0.0, "Hf": 0.59, "Al": 0.0, "Ho": 0.0}, "threshold_shift_V": 0.405, "largest_force_left_eV_per_angstrom": 0.088, "dopants": {"Al": {"effective_coordination_number": 4.15, "oxygen_bond_angstrom": 1.799, "share_of_its_oxygens_on_Si": 0.45, "share_of_its_oxygens_on_Hf": 0.5}, "Ho": {"effective_coordination_number": 4.25, "oxygen_bond_angstrom": 2.195, "share_of_its_oxygens_on_Si": 0.25, "share_of_its_oxygens_on_Hf": 0.75}}, "Si_O_Si_bridges": 42, "oxygens_on_one_Si": 12, "O_O_bonds": 0}, "structure_from_the_learned_potentials": {"cell_angstrom": [10.5, 10.5, 29.0], "elements": "O O Si O O O O Si Si O O Si O O O Si O O Si Si Si O O Si O O O Si O O Si Si O O O O O Si Si O O O Si Si O O Si O O Si O O O O O O O O O Si O Si Si O O O O Si Si O O Si O Hf O Hf O Hf Hf O O Hf Hf O O O O Hf O O O O O O O Hf O Hf O Hf O Hf O O Hf O O Hf O O O Hf O Hf O O O O O Hf O O O Hf O O O O Hf Hf O Hf Hf Hf O O O Hf O O O O O Hf O Al O Al Ho O Al Ho O Al O O O O Al O O O O Al", "tags": "01110100010100111001001000001100110001001010111011101010000110101111011111221112112122221122211211111212211122222222111112111212122112122221122211111111111111111111", "positions_angstrom": [[2.293, 9.936, 7.351], [7.849, 0.618, 10.207], [7.656, 8.155, 11.889], [2.569, 5.485, 10.932], [10.026, 10.475, 7.556], [0.435, 5.653, 12.51], [7.614, 9.796, 6.247], [3.198, 8.731, 6.757], [0.568, 2.601, 8.824], [4.795, 9.473, 12.723], [9.346, 1.275, 5.459], [4.197, 0.228, 11.859], [1.461, 1.271, 8.832], [9.196, 4.045, 5.591], [5.755, 3.964, 12.575], [6.27, 6.688, 9.89], [9.448, 6.579, 14.539], [6.15, 9.936, 8.403], [1.002, 10.329, 8.251], [7.163, 4.335, 11.835], [3.392, 6.002, 7.633], [3.493, 7.612, 7.91], [8.358, 4.836, 12.823], [0.441, 7.893, 5.956], [5.853, 1.203, 6.441], [0.282, 7.858, 7.598], [1.754, 5.787, 7.7], [6.083, 5.442, 6.898], [8.997, 7.291, 12.047], [5.171, 0.317, 10.602], [0.398, 6.431, 8.408], [9.341, 2.633, 6.38], [6.893, 5.452, 10.725], [3.815, 3.287, 10.866], [2.081, 8.043, 5.685], [0.166, 2.857, 7.282], [4.703, 9.292, 6.275], [2.974, 4.291, 9.92], [6.062, 10.117, 6.787], [10.09, 9.16, 5.375], [4.315, 1.595, 12.729], [6.029, 2.026, 8.902], [4.342, 3.202, 12.41], [9.2, 10.286, 6.151], [0.91, 9.467, 9.646], [1.546, 3.716, 9.439], [1.38, 9.394, 11.2], [9.614, 5.577, 7.813], [0.244, 9.678, 12.266], [8.156, 0.375, 15.753], [9.798, 2.411, 9.8], [6.267, 6.156, 8.342], [5.503, 3.602, 15.49], [4.55, 5.86, 6.432], [2.687, 10.356, 11.446], [10.116, 6.56, 5.445], [7.469, 5.895, 6.125], [5.995, 3.833, 6.902], [8.076, 2.392, 7.36], [6.352, 0.572, 9.561], [7.229, 7.989, 10.31], [9.087, 5.544, 6.236], [8.713, 1.855, 10.875], [3.85, 4.76, 8.603], [1.851, 7.863, 11.505], [3.322, 3.861, 13.518], [4.838, 7.098, 10.527], [1.286, 6.375, 11.292], [6.465, 2.39, 7.384], [7.614, 3.003, 11.084], [0.318, 6.444, 9.983], [9.394, 6.085, 13.045], [6.547, 4.47, 20.031], [8.149, 9.827, 19.134], [4.62, 0.528, 21.615], [8.112, 1.79, 23.194], [3.257, 10.057, 15.621], [1.475, 6.116, 19.573], [3.497, 7.67, 15.152], [6.358, 2.941, 23.623], [3.632, 5.875, 15.844], [8.384, 6.084, 19.253], [9.858, 4.376, 22.092], [9.4, 4.263, 19.932], [4.619, 5.778, 21.61], [9.865, 0.5, 23.568], [1.109, 0.534, 21.611], [4.614, 7.038, 23.191], [3.596, 7.111, 13.348], [6.64, 0.13, 15.068], [9.868, 8.191, 23.621], [8.115, 8.506, 21.808], [4.617, 8.505, 21.803], [9.999, 9.776, 19.988], [7.369, 3.161, 17.778], [4.613, 1.79, 23.194], [5.875, 6.709, 18.956], [4.73, 5.2, 19.466], [7.972, 10.292, 17.244], [4.488, 0.748, 19.212], [1.452, 8.043, 15.607], [1.11, 1.791, 23.193], [6.393, 7.562, 12.832], [1.109, 3.258, 21.802], [1.111, 7.041, 23.188], [5.085, 1.279, 17.208], [3.282, 6.91, 19.339], [1.298, 10.051, 15.713], [6.369, 0.5, 23.566], [4.612, 3.252, 21.799], [2.861, 5.748, 23.553], [9.865, 9.628, 22.095], [8.108, 5.784, 21.611], [2.86, 4.371, 22.089], [8.109, 3.257, 21.804], [1.104, 5.781, 21.608], [6.248, 9.61, 20.002], [2.762, 4.438, 19.946], [6.118, 1.741, 19.755], [0.666, 0.835, 19.234], [3.24, 9.689, 19.987], [2.862, 8.188, 23.619], [0.554, 2.565, 17.933], [9.346, 3.3, 17.04], [0.856, 0.996, 14.297], [6.363, 5.748, 23.567], [8.85, 5.321, 17.455], [6.362, 8.19, 23.625], [4.733, 8.314, 19.412], [6.368, 9.624, 22.097], [8.12, 0.533, 21.613], [2.389, 3.435, 17.919], [7.789, 2.73, 19.719], [6.361, 4.375, 22.094], [0.876, 10.34, 17.581], [9.86, 2.942, 23.621], [2.862, 0.499, 23.562], [8.114, 7.038, 23.195], [2.861, 2.94, 23.619], [5.322, 8.612, 15.264], [4.507, 3.817, 18.048], [1.114, 8.508, 21.797], [9.859, 5.75, 23.563], [2.865, 9.624, 22.094], [4.729, 9.471, 17.859], [9.899, 0.242, 13.308], [9.326, 10.084, 14.901], [6.297, 9.257, 13.845], [10.477, 6.316, 16.316], [9.405, 1.576, 12.305], [5.012, 10.213, 16.219], [1.225, 3.111, 14.241], [2.636, 3.25, 15.944], [4.708, 7.655, 12.166], [8.1, 7.974, 18.736], [9.166, 1.453, 19.08], [1.426, 5.221, 17.808], [7.711, 9.574, 12.693], [5.757, 2.926, 17.028], [10.239, 6.864, 19.286], [8.661, 1.918, 15.793], [10.436, 4.155, 15.583], [2.697, 1.7, 19.078], [3.967, 4.277, 15.204]]}, "structure_after_r2SCAN": {"cell_angstrom": [10.5, 10.5, 29.0], "elements": "O O Si O O O O Si Si O O Si O O O Si O O Si Si Si O O Si O O O Si O O Si Si O O O O O Si Si O O O Si Si O O Si O O Si O O O O O O O O O Si O Si Si O O O O Si Si O O Si O Hf O Hf O Hf Hf O O Hf Hf O O O O Hf O O O O O O O Hf O Hf O Hf O Hf O O Hf O O Hf O O O Hf O Hf O O O O O Hf O O O Hf O O O O Hf Hf O Hf Hf Hf O O O Hf O O O O O Hf O Al O Al Ho O Al Ho O Al O O O O Al O O O O Al", "tags": "01110100010100111001001000001100110001001010111011101010000110101111011111221112112122221122211211111212211122222222111112111212122112122221122211111111111111111111", "positions_angstrom": [[2.293, 9.936, 7.351], [7.874, 0.579, 10.155], [7.666, 8.082, 11.816], [2.598, 5.427, 10.947], [10.026, 10.475, 7.556], [0.457, 5.648, 12.494], [7.614, 9.796, 6.247], [3.198, 8.731, 6.757], [0.568, 2.601, 8.824], [4.759, 9.361, 12.664], [9.346, 1.275, 5.459], [4.208, 0.158, 11.83], [1.461, 1.271, 8.832], [9.196, 4.045, 5.591], [5.735, 3.929, 12.536], [6.278, 6.635, 9.88], [9.389, 6.493, 14.504], [6.15, 9.936, 8.403], [1.002, 10.329, 8.251], [7.157, 4.272, 11.81], [3.392, 6.002, 7.633], [3.493, 7.612, 7.91], [8.373, 4.766, 12.773], [0.441, 7.893, 5.956], [5.853, 1.203, 6.441], [0.282, 7.858, 7.598], [1.754, 5.787, 7.7], [6.083, 5.442, 6.898], [8.999, 7.218, 11.998], [5.206, 0.272, 10.6], [0.398, 6.431, 8.408], [9.341, 2.633, 6.38], [6.899, 5.378, 10.686], [3.824, 3.21, 10.813], [2.081, 8.043, 5.685], [0.166, 2.857, 7.282], [4.703, 9.292, 6.275], [2.986, 4.255, 9.907], [6.062, 10.117, 6.787], [10.09, 9.16, 5.375], [4.35, 1.52, 12.699], [6.029, 2.026, 8.902], [4.348, 3.123, 12.356], [9.2, 10.286, 6.151], [0.914, 9.45, 9.632], [1.545, 3.712, 9.44], [1.413, 9.342, 11.166], [9.614, 5.577, 7.813], [0.271, 9.536, 12.249], [8.128, 0.147, 15.616], [9.801, 2.42, 9.806], [6.267, 6.156, 8.342], [5.464, 3.311, 15.328], [4.55, 5.86, 6.432], [2.683, 10.351, 11.416], [10.116, 6.56, 5.445], [7.469, 5.895, 6.125], [5.995, 3.833, 6.902], [8.076, 2.392, 7.36], [6.364, 0.568, 9.549], [7.248, 7.926, 10.247], [9.087, 5.544, 6.236], [8.724, 1.802, 10.85], [3.85, 4.76, 8.603], [1.956, 7.826, 11.447], [3.281, 3.748, 13.435], [4.838, 7.037, 10.486], [1.329, 6.346, 11.283], [6.465, 2.39, 7.384], [7.597, 2.912, 11.111], [0.35, 6.432, 9.985], [9.396, 6.02, 13.001], [6.481, 4.118, 19.828], [8.109, 9.514, 18.956], [4.567, 0.175, 21.405], [8.059, 1.437, 22.984], [3.209, 9.783, 15.473], [1.425, 5.801, 19.372], [3.504, 7.428, 15.104], [6.305, 2.588, 23.412], [3.698, 5.643, 15.817], [8.289, 5.798, 19.04], [9.805, 4.022, 21.881], [9.345, 3.942, 19.712], [4.566, 5.424, 21.399], [9.812, 0.146, 23.358], [1.056, 0.18, 21.4], [4.561, 6.684, 22.981], [3.613, 6.907, 13.298], [6.612, -0.045, 14.943], [9.815, 7.837, 23.411], [8.062, 8.153, 21.597], [4.564, 8.151, 21.592], [9.963, 9.42, 19.79], [7.343, 2.832, 17.577], [4.56, 1.437, 22.984], [5.896, 6.401, 18.861], [4.693, 4.886, 19.261], [7.911, 10.073, 17.1], [4.446, 0.419, 19.046], [1.446, 7.731, 15.512], [1.057, 1.437, 22.982], [6.394, 7.474, 12.743], [1.056, 2.904, 21.591], [1.058, 6.688, 22.977], [5.029, 0.984, 17.06], [3.253, 6.565, 19.081], [1.251, 9.742, 15.537], [6.316, 0.146, 23.355], [4.559, 2.898, 21.589], [2.808, 5.395, 23.343], [9.812, 9.274, 21.884], [8.055, 5.43, 21.4], [2.808, 4.018, 21.878], [8.056, 2.903, 21.593], [1.051, 5.428, 21.397], [6.201, 9.256, 19.8], [2.718, 4.115, 19.747], [6.096, 1.39, 19.576], [0.635, 0.494, 19.051], [3.179, 9.346, 19.793], [2.809, 7.835, 23.409], [0.511, 2.237, 17.745], [9.342, 3.059, 16.84], [0.832, 0.81, 14.243], [6.31, 5.395, 23.357], [8.766, 5.033, 17.268], [6.309, 7.836, 23.414], [4.672, 7.988, 19.208], [6.315, 9.27, 21.886], [8.067, 0.179, 21.402], [2.339, 3.104, 17.775], [7.756, 2.4, 19.502], [6.308, 4.021, 21.883], [0.848, 10.006, 17.402], [9.807, 2.588, 23.411], [2.809, 0.145, 23.351], [8.061, 6.684, 22.985], [2.808, 2.586, 23.409], [5.321, 8.404, 15.136], [4.472, 3.49, 17.871], [1.061, 8.154, 21.587], [9.806, 5.396, 23.353], [2.812, 9.27, 21.884], [4.662, 9.155, 17.671], [9.873, 0.101, 13.242], [9.31, 9.845, 14.796], [6.286, 9.105, 13.74], [10.424, 6.083, 16.233], [9.444, 1.466, 12.255], [4.964, 9.958, 16.067], [1.243, 2.889, 14.124], [2.618, 3.007, 15.804], [4.678, 7.55, 12.123], [8.097, 7.682, 18.454], [9.155, 1.113, 18.949], [1.354, 4.879, 17.638], [7.71, 9.496, 12.613], [5.723, 2.615, 16.848], [10.194, 6.53, 19.04], [8.658, 1.679, 15.602], [10.424, 3.954, 15.412], [2.652, 1.372, 18.928], [3.956, 4.06, 15.12]]}, "notes_on_the_results": {"known_limit": "Where our DFT code holds a lanthanide's 4f shell in the core, it uses pslibrary's PAW files with an added f projector. That projector was set by agreement with VASP, so a repeat in VASP isn't wholly independent. "}, "run_times": ["melt and quench of 2 cells with the learned potential PET-MAD, 64 runs (164 atoms): 3,241 to 6,886 s each on 4 vCPUs (AMD EPYC, Intel Xeon).", "r²SCAN relaxation in our DFT code, 128 runs (164 atoms): 120 to 968 s each on 16 vCPUs (AMD EPYC, Intel Xeon).", "HSE06 single point in our DFT code, 4 runs (164 atoms): 566 to 756 s each on 16 vCPUs (AMD EPYC, Intel Xeon)."]}